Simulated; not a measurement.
{"film": "amorphous In–Ga oxide (In:Ga = 1:2)", "defect": "one H in an oxygen vacancy", "series": "Single H atoms in oxygen vacancies in amorphous In–Ga oxide (In:Ga = 1:2), from site to site", "method": "Plane-wave PAW DFT in our DFT code, at the one k-point (¼, ¼, ¼) and at the film's own fixed lattice. r²SCAN found the structures, with the middle of a smooth cutoff at 330 eV in the searches and then at 540 eV. HSE06, DD-PBE0 and HISS are single points at those structures, at 510 eV. DD-PBE0 has 1/ε∞ = 0.284 of exact exchange, by the film's calculated ε∞, and HISS is a double range-separated hybrid. An even number of electrons was relaxed without spin, and then tested for a lower magnetic state in r²SCAN, but in the hybrids only at saddles with a narrow gap. \"HSE06, relaxed\" is no single point, but has each structure converged again in HSE06. At each charge DFT relaxed starting structures about the site, and for a full shell that stayed there a learned potential proposed more. The lowest form at the site was taken, which needn't be the lowest in the cell. Where hops were searched, it then settled, step by step, into any lower minimum that it reaches with its electrons kept, either over less than 0.2 eV or, if that minimum is no hop away, by a way no higher than its lowest hop. Values are for the settled form unless they say otherwise. Only forms with the H on metal were searched, and a hydroxyl beside trapped electrons may lie lower. Further electrons count as the defect's if a metal within 4.2 Å of the H has a good share of them, so their trap may be a new bond beside it. Some starts at −1 moved metals or an O by 1 to 3 Å to make room for one, and how fast such a form arises is unknown. The learned potential followed up only the first round of those starts, and only where that gave a new or lower form. A formation energy has the Fermi level at the conduction edge, counts O from ½O₂ and H from ½H₂ at rest, and has Kumagai and Oba's correction for a charge's images. A level (q/q′) is the Fermi level at which those charges tie. Levels are counted from the same method's conduction edge in the perfect cell, with its atoms at rest, so a negative one is in the gap and a positive one in the band. That edge is at Γ, from a 2×2×2 mesh. Electrons that spread over more than a quarter of the atoms are the band's, and give no value. Atoms' shares and charges, lengths and harmonic wavenumbers are r²SCAN's. A free energy adds the ideal gas and three modes for each atom that comes or goes, and no other change in the film's vibrations or edges. To see whether the glass itself had relaxed, each full shell's form was undone, with any missing O put back in the best of up to 25 holes. A form one hop away wasn't, and may include such a gain. It's the end of one of the lowest few hops, and others may end lower. In, Ga and Zn count as bonded to O within 2.65, 2.35 and 2.5 Å, and to H within 2.45, 2.2 and 2.25. A bond to O is broken or made if it passes that by 0.15 Å on both sides. Coordinates are in Å from the O, the vacant site, the H or the middle of two H.", "film's_making": "The film is modelled by 8 cubic, periodic and stoichiometric cells of 180 atoms, with no surface and no hydrogen of their own. A learned potential cooled each from a melt, at 10 K/ps from 1,900 to 700 K, at no pressure. r²SCAN relaxed the cells to zero pressure, though a cube keeps a shear stress of about 1 GPa, and aged them: it put a vacancy (neutral, and +2) or a proton at each O, or a hydride beside each metal atom, relaxed, undid that and relaxed again, and kept any form that was over 0.04 eV lower with no O–O or metal–metal bond. A wider search can still find lower ones. A sputtered or ALD film isn't made so, and its structure may differ.", "known_errors": "At 34 sites r²SCAN's search was repeated with twice the effort and another seed. Of their 60 forms, 49 kept their energy within 0.05 eV. Seven came out lower, by up to 0.4 eV (about 30% of r²SCAN's gap), and four higher, by up to 0.75. Forms in five compositions were relaxed again in cells eight times as large, in r²SCAN at the lower cutoff and with no new search. Some bare vacancies then gave their electrons to the band, and fell by 0.4 to 1.5 eV (30% of r²SCAN's gap or more), so the small cell can hold forms that a film wouldn't. They were all three neutral ones whose filled level lay within 0.3 eV of the conduction edge, three of 13 from there to 0.7, and seven of nine at +1 within 0.6, but none of 13 deeper forms. With electrons kept at the defect, 39 levels moved by 0.05 eV (root mean square; 4% of that gap), and 81 formation energies by 0.06, but 20 others, in which more than five atoms move over 0.5 Å, by 0.18 (15%). At the same structures, 16 r²SCAN levels differed in VASP by 0.04 eV, and 40 formation energies by 0.07 (root mean squares; 3 and 5% of the gap). From each method's conduction edge, 29 levels lay on average 0.57 eV higher in r²SCAN than in the RPA with G₀W₀'s edge, and 0.40 higher in HSE06 (19 and 14% of G₀W₀'s gap). DD-PBE0's and HISS's differed from the RPA's by 2 and 5% of it (root mean squares), though their gaps are 17% wider. Those tests were made before starts that rearrange the film were added at −1. With about twice the starts, that form's energy then stayed within 0.05 eV at 11 of 16 sites, fell at two, by up to 0.7 eV (about half of r²SCAN's gap), and rose at three, by up to 0.5. In cells eight times as large, 20 forms with two electrons trapped beside one H were relaxed again too. Five of the nine whose filled level lay over r²SCAN's conduction edge or within 0.3 eV of it gave them to the band, but none of 11 deeper ones. With their electrons kept, their levels moved by 0.05 eV (root mean square; 3% of r²SCAN's gap). ", "lab_check": "We found no measured thermodynamic level or formation energy of this defect in an amorphous film, so those and their trends with composition are unchecked. In crystalline ZnO, r²SCAN makes H on an O site a shallow donor, as is observed. Five of hydrogen's harmonic wavenumbers in crystalline ZnO and In₂O₃ were 5.3% from measured ones in r²SCAN (root mean square, with the stretches' anharmonicity taken out), which just misses our bar of 5%. This defect's two were 8% low and 5% high. HSE06's gap of amorphous InGaZnO₄ is 21% under measured ones, and DD-PBE0's and HISS's are 8 to 9% over.", "cell": {"atoms": "In24 Ga48 O108", "side_Å": 13.02, "film's_density_g/cm³": 5.82}, "site": "cell 1, site 140 (In2Ga2), an O that was chosen at random, apart from its cell's others", "that_O_in_the_perfect_film": {"its_metals_(and_how_many_O_each_has)": "Ga at 1.89 Å (5 O), Ga at 2.10 Å (5 O), In at 2.21 Å (5 O), In at 2.24 Å (5 O)", "Bader_charge_e": -1.29, "electron's_potential_energy_over_the_mean_at_O_eV": -0.11, "atoms_within_3.5_Å_xyz": "O 0.00 0.00 0.00; Ga -0.18 -0.73 -1.73; Ga -1.91 0.22 0.86; In 1.91 1.10 0.14; In 0.47 -1.38 1.70; O 0.72 -2.31 -1.00; O -1.11 -0.32 2.43; O -1.12 1.30 -2.08; O -1.66 2.10 0.85; O -2.31 -1.59 0.24; O 1.96 0.14 2.15; O 2.95 -0.61 -0.62; O 1.07 -0.09 -2.92; O 1.81 2.23 -1.58; O -1.60 -1.60 -2.62; Ga 0.48 1.89 -2.86"}, "cell's_gap_eV": {"r²SCAN": 1.71, "HSE06": 2.76, "DD-PBE0": 3.79, "HISS": 3.72, "HSE06, relaxed": 2.85}, "calculated_static_permittivity_in_the_correction": 12.8, "charges": [{"charge": "+1", "starting_structures": "28", "hydrogen_is": "H on metal", "hydrogen": [{"nearest_O_Å": 2.509, "its_metals": "In at 1.85 Å (4 O), Ga at 1.87 Å (5 O)", "Bader_charge_e": -0.48}], "from_the_chosen_site_Å": 0.51, "film's_change": {"furthest_move": "O by 0.94 Å", "move_over_0.5_Å": "3 O, 1 In and 1 Ga", "bonds_broken": "1 In–O and 2 Ga–O", "bonds_made": "1 In–O and 2 Ga–O"}, "atoms_within_3.5_Å_xyz": "H 0.00 0.00 0.00; In 1.67 0.75 0.27; Ga -0.68 -1.09 -1.36; O -2.13 -1.33 -0.06; Ga -2.27 0.04 1.13; O -1.39 0.98 -1.90; O 0.31 -2.60 -0.55; O 0.91 -0.99 -2.44; O 1.55 1.70 -1.61; O -1.24 -0.52 2.51; O -1.94 1.86 1.05; O 1.71 -0.24 2.34; O 2.72 -1.04 -0.28; In 0.29 -1.84 2.42; Ga 0.10 1.75 -2.74; Ga 2.05 -2.42 -1.34; O 1.86 2.40 1.63; In -1.69 2.97 -0.67", "H's_wavenumbers_cm⁻¹": [1512, 865, 739], "formation_energy_eV": {"r²SCAN": 3.2, "HSE06": 3.15, "DD-PBE0": 3.6, "HISS": 3.68, "HSE06, relaxed": 3.18}, "of_which_the_images'_correction_in_r²SCAN_eV": 0.09, "to_add_for_a_free_energy_eV": {"for its H, against 0.05 bar of H₂": {"100 °C": 0.31}, "note": "Those two gases can't be in equilibrium together. In H₂, water sets a far lower potential for O, which wasn't calculated."}}, {"charge": "0", "starting_structures": "11, of which 10 gave electrons to the conduction band", "hydrogen_is": "H on metal", "hydrogen": [{"nearest_O_Å": 2.527, "its_metals": "Ga at 1.66 Å (4 O), In at 2.10 Å (6 O)", "Bader_charge_e": -0.47}], "trapped_electrons": {"of_the_highest_filled_level": "Ga with 3 O has 34% (and gains 0.49 e)"}, "from_the_chosen_site_Å": 0.39, "film's_change": {"furthest_move": "Ga by 2.11 Å", "move_over_0.5_Å": "1 Ga and 2 O", "bonds_broken": "4 Ga–O", "bonds_made": "1 In–O and 4 Ga–O"}, "trapped_electrons'_Kohn–Sham_level_eV": {"r²SCAN": -0.2, "HSE06": -0.66, "DD-PBE0": -1.56, "HISS": -1.18, "HSE06, relaxed": -0.77}, "formation_energy_eV": {"r²SCAN": 6.18, "HSE06": 6.17, "DD-PBE0": 6.27, "HISS": 6.73, "HSE06, relaxed": 6.16}}, {"charge": "−1", "starting_structures": "72, of which 34 gave electrons to the conduction band and 7 went to another place or bonding", "hydrogen_is": "H on metal", "hydrogen": [{"nearest_O_Å": 2.426, "its_metals": "Ga at 1.63 Å (4 O), Ga at 1.84 Å (5 O)", "Bader_charge_e": -0.49}], "trapped_electrons": {"of_the_highest_filled_level": "In with 3 O has 20% (and gains 0.63 e), In with 5 O has 17% (and gains 0.51 e)", "closest_of_those_metals": "In–In at 2.72 Å, against 3.98 in the perfect film"}, "from_the_chosen_site_Å": 0.83, "film's_change": {"furthest_move": "In by 1.37 Å", "move_over_0.5_Å": "1 In, 3 O and 3 Ga", "bonds_broken": "1 In–O and 4 Ga–O", "bonds_made": "2 In–O and 2 Ga–O"}, "atoms_within_3.5_Å_xyz": "H 0.00 0.00 0.00; Ga 0.48 -0.52 -1.46; Ga -1.46 0.26 1.08; O -0.10 1.41 -1.97; O 1.37 -2.04 -0.42; O -1.92 -1.55 0.66; O -0.35 -0.09 2.56; O -1.11 2.16 1.07; In 0.53 2.75 0.06; O -0.92 -1.44 -2.33; O -2.71 0.70 -0.85; In 1.29 -1.26 2.51; In 2.91 1.45 0.30; O 2.00 -0.68 -2.50; In -2.76 -1.47 -1.22; Ga -1.92 1.77 -2.19", "H's_wavenumbers_cm⁻¹": [1734, 915, 763], "trapped_electrons'_Kohn–Sham_level_eV": {"r²SCAN": -0.85, "HSE06": -1.54, "DD-PBE0": -2.48, "HISS": -2.18, "HSE06, relaxed": -1.56}, "formation_energy_eV": {"r²SCAN": 4.69, "HSE06": 4.21, "DD-PBE0": 3.81, "HISS": 4.06, "HSE06, relaxed": 4.17}, "of_which_the_images'_correction_in_r²SCAN_eV": 0.05, "to_add_for_a_free_energy_eV": {"note": "Those two gases can't be in equilibrium together. In H₂, water sets a far lower potential for O, which wasn't calculated."}}], "level_(+1/−1)_from_the_conduction_edge_eV": {"r²SCAN": 0.74, "HSE06": 0.53, "DD-PBE0": 0.1, "HISS": 0.19, "HSE06, relaxed": 0.5}, "stable_charge_at_the_conduction_edge,_before_any_hop": {"r²SCAN": "+1", "HSE06": "+1", "DD-PBE0": "+1", "HISS": "+1", "HSE06, relaxed": "+1"}, "those_methods_agree_on_it": true, "formation_energy_of_this_site's_vacancy_with_no_H,_before_any_settling_elsewhere,_by_charge_eV": {"+2": {"r²SCAN": 3.11, "HSE06": 3.33, "DD-PBE0": 4.27, "HISS": 4.41, "HSE06, relaxed": 3.37}, "0": {"r²SCAN": 3.95, "HSE06": 3.66, "DD-PBE0": 3.74, "HISS": 4.07, "HSE06, relaxed": 3.66}}, "energy_of_filling_it_from_H₂,_for_each_H,_with_electrons_at_the_conduction_edge_eV": {"from charge 0 to +1": {"r²SCAN": -0.75, "HSE06": -0.51, "DD-PBE0": -0.14, "HISS": -0.39, "HSE06, relaxed": -0.48}, "from charge +2 to +1": {"r²SCAN": 0.09, "HSE06": -0.18, "DD-PBE0": -0.67, "HISS": -0.73, "HSE06, relaxed": -0.19}}, "notes": ["At charge +1, the film doesn't go back once the defect is undone, but in r²SCAN stays 0.11 eV over where it began.", "At charge 0, in r²SCAN, the highest filled level lies over the conduction edge or within 0.6 eV of it, so in a larger cell the band may take its electrons.", "At charge 0, the form given is a separate and much higher structure, and not the lowest charge's form with one electron fewer, so no level is taken from it.", "At charge −1, a start in which the vacancy or its H went to another place or bonding lay 0.2 eV lower in the search."], "note_on_the_runs": "A run of rough relaxations has up to four, with the time of all and the steps of the longest.", "run_times": ["rough r²SCAN relaxations of a search, in our DFT code, 53 runs (180 atoms): 114 to 2,189 s each on 4 vCPUs (AMD EPYC, Intel Xeon).", "relaxations with a learned potential, and not DFT, 2 runs (180 atoms): 5 to 7 s each on one shared H100.", "r²SCAN relaxation and single point, in our DFT code, 5 runs (180 atoms): 178 to 746 s each on 8 vCPUs (AMD EPYC, Intel Xeon).", "single points in HSE06, DD-PBE0, HISS, with the search for lower states, in our DFT code, 3 runs (180 atoms): 42 to 195 s each on one H100.", "HSE06 relaxation and single point, in our DFT code, 3 runs (180 atoms): 24 to 60 s each on one H100.", "r²SCAN force constants by finite differences, in our DFT code, 3 runs (180 atoms): 181 to 493 s each on 8 vCPUs (AMD EPYC, Intel Xeon).", "the molecule O₂ in each method, in our DFT code (2 atoms): 44 s on one H200.", "the molecule H₂ in each method, in our DFT code (2 atoms): 43 s on one H200.", "rough r²SCAN relaxations of a search, in our DFT code (180 atoms): 9 s on one H200.", "r²SCAN relaxation and single point, in our DFT code (180 atoms): 16 s on one H200.", "single points in HSE06, DD-PBE0, HISS, with the search for lower states, in our DFT code (180 atoms): 53 s on one H200.", "HSE06 relaxation and single point, in our DFT code (180 atoms): 28 s on one H200.", "single points in r²SCAN, HSE06, DD-PBE0, HISS, with the search for lower states, in our DFT code (180 atoms): 131 s on one H200.", "single points in HSE06, with the search for lower states, in our DFT code (180 atoms): 37 s on one H200."]}